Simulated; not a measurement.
{"formula": "NaLi6SbO6", "space_group": "R-3m", "property": "Mössbauer parameters", "of": {"nucleus": "121Sb"}, "method": {"name": "r²SCAN", "program": "dft", "known_error": "In our tests its isomer shifts missed 16 measured ones by 0.5 mm/s on average, and its quadrupole couplings missed 83 measured ones of various elements, three of them Sb's, by 10% in the median."}, "notes": ["The parameters are for atoms at rest. Velocities are for the γ ray of 37.13 keV. The coupling is eQVzz, for the ground level's tabulated quadrupole moment Q of −543 mb (Stone, IAEA, INDC(NDS)-0833, 2021).", "The isomer shift is against InSb, from the density at the nucleus by a straight line that is fitted to the measured shifts of 16 sites. In our tests that line put InSb itself at +0.47 mm/s, and not at zero. How well it ranks similar crystals hasn't been tested.", "Spin–orbit coupling is left out, which can move the gradients at and beside Sb. In our tests it moved some heavy elements' by next to nothing, and Bi's in Bi₂Se₃ by over half.", "The remaining notes are on the crystal's structure and ground state.", "The gap in r²SCAN is typically 20 to 30% too narrow, by our tests."], "values": {"sites": {"Sb": {"isomer_shift_mm_per_s": 8.0, "quadrupole_coupling_mm_per_s": -1.37, "Vzz_1e21_V_per_m2": 3.12, "asymmetry": 0, "Vzz_axis": "along c"}}}, "structure": {"cell": {"a": 8.192, "c": 7.054}, "sites": [["Na", "3a", 0, 0, 0], ["Li", "18g", 0.3441, 0, 0.5], ["Sb", "3b", 0, 0, 0.5], ["O", "18h", 0.1179, 0.8821, 0.6574]], "relaxed_in": "r²SCAN", "starting_structure": "a calculated one, made by putting other elements into a structure from the Materials Project or the Crystallography Open Database and relaxing it with the learned potential PET-OMat"}, "ground_state": {"method": "r²SCAN", "program": "dft", "energy_above_hull_meV_per_atom": 0, "magnetic_order": "none"}, "notes_on_the_results": {"notes": ["By Löwdin's projections, Sb's valence shell holds 0.99 s and 1.85 p electrons, of which the p orbital along the axis of Vzz holds 0.61 electrons, and the two across it 0.62 each on average. These counts move charge from anions to cations, so they compare only between sites with like neighbours, and to about 0.03 electron. In our tests an imbalance of under 0.2 electron followed the gradient poorly. In a few test crystals an s electron was worth about −19 mm/s of shift, and a p electron +1."]}, "run_times": {"this_property": ["r²SCAN single point with electric field gradients (14 atoms, 7×7×7 k-mesh): 12 s on 4 vCPUs (Intel Xeon).", "r²SCAN single point (14 atoms, 7×7×7 k-mesh): 21 s on 4 vCPUs (Intel Xeon).", "Together these used 2.2 vCPU-minutes."]}}